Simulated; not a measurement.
{"formula": "K3YAs2O6", "space_group": "P-3m1", "property": "electric field gradients and quadrupole couplings", "method": {"name": "r²SCAN", "program": "dft", "known_error": "In our tests on 74 crystals, 83 quadrupole couplings of various elements lay typically 10% from the measured ones, and within 25% four times in five, though small ones can be far off."}, "notes": ["The gradients are for atoms at rest. Vzz is the tensor's principal value of largest size. A coupling is the size of eQVzz/h, for the isotope's tabulated quadrupole moment Q (Stone, IAEA, INDC(NDS)-0833, 2021). A site's number counts its element's sites in the structure's order.", "The remaining notes are on the crystal's structure and ground state.", "The gap in r²SCAN is typically 20 to 30% too narrow, by our tests."], "structure": {"cell": {"a": 5.848, "c": 7.011}, "sites": [["K", "1a", 0, 0, 0], ["K", "2d", "1/3", "2/3", 0.336], ["Y", "1b", 0, 0, 0.5], ["As", "2d", "1/3", "2/3", 0.8049], ["O", "6i", 0.1789, 0.8211, 0.69]], "relaxed_in": "r²SCAN", "starting_structure": "a guess, made by putting other elements into another crystal's structure, and relaxing or resizing it with learned potentials"}, "values": {"sites": {"K1": {"Vzz_1e21_V_per_m2": -3.3, "asymmetry": 0.0, "isotope": "39K", "quadrupole_coupling_size_MHz": 4.82, "highest_NQR_line_MHz": 2.41}, "K2": {"Vzz_1e21_V_per_m2": 1.41, "asymmetry": 0.0, "isotope": "39K", "quadrupole_coupling_size_MHz": 2.06, "highest_NQR_line_MHz": 1.03}, "Y": {"Vzz_1e21_V_per_m2": -0.35, "asymmetry": 0.0}, "As": {"Vzz_1e21_V_per_m2": -24.5, "asymmetry": 0.0, "Vzz_axis": "along c", "isotope": "75As", "quadrupole_coupling_size_MHz": 185, "highest_NQR_line_MHz": 92.3}, "O": {"Vzz_1e21_V_per_m2": 9.25, "asymmetry": 0.1, "isotope": "17O", "quadrupole_coupling_size_MHz": 5.73, "highest_NQR_line_MHz": 1.71}}}, "ground_state": {"method": "r²SCAN", "program": "dft", "energy_above_hull_meV_per_atom": 0, "magnetic_order": "none"}, "notes_on_the_results": {"notes": ["By Löwdin's projections, As's p orbital along the axis of Vzz holds 1.11 electrons, and the two across it 0.63 each on average. These counts move charge from anions to cations, so they compare only between sites with like neighbours, and to about 0.03 electron. In our tests such counts followed large changes of a gradient, but not always those of about 10%."]}, "run_times": {"this_property": ["r²SCAN single point with electric field gradients (12 atoms, 243 k-points): 14 s on 4 vCPUs (Intel Xeon).", "r²SCAN single point (12 atoms, 243 k-points): 19 s on 4 vCPUs (Intel Xeon).", "Together these used 2.2 vCPU-minutes."]}}